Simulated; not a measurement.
{"formula": "PtGe2", "space_group": "Pnnm", "property": "dilute substitutional solute", "of": {"solute": "B", "on_the_site_of": "Ge"}, "method": {"name": "r²SCAN supercell, relaxed in a fixed cell and corrected for its strain", "program": "dft", "known_error": "In pure non-magnetic metals, plain r²SCAN missed 22 measured heats of solution by 0.13 eV on average and up to 0.5, 32 changes of volume by 0.6 Å³ and up to 3.8, with transition metals' the worst, and 18 bindings with a vacancy by 0.07 eV and up to 0.2, and all three heats at saturation were 0.3 to 0.7 eV too high; no compound was checked."}, "notes": ["One atom of B took the place of one of Ge in a supercell of 48 atoms that repeats every 10.3 Å, and the atoms were relaxed in the fixed cell.", "The values leave out spin–orbit coupling."], "caution": "The crystal's structure or ground state is in some doubt; see the notes after the results.", "structure": {"cell": {"a": 5.763, "b": 6.227, "c": 2.962}, "sites": [["Pt", "2a", 0, 0, 0], ["Ge", "4g", 0.168, 0.3732, 0]], "relaxed_in": "r²SCAN", "starting_structure": "a measured one from the Crystallography Open Database"}, "values": {"replaces": "Ge", "heat_of_solution_from_its_element_eV": 1.84, "chemical_potential_of_the_replaced_atom_for_that_heat_from_its_element_eV": 0.0, "heat_of_solution_at_saturation_eV": 1.87, "change_of_volume_Å3_per_solute_atom": -3.9}, "ground_state": {"method": "r²SCAN", "program": "dft", "energy_above_hull_meV_per_atom": 16, "magnetic_order": "none"}, "notes_on_the_results": {"notes": ["Its heat of solution on Ge is 1.84 eV, counted from α-rhombohedral B (space group R-3m). That is for the growth of the host that favours the solute most, with a chemical potential, counted from the element at 0 K, of 0.00 eV for Ge, in equilibrium with elemental Ge. At saturation the heat on Ge is 1.87 eV, with chemical potentials, counted from the elements at 0 K, of −0.02 eV for B and 0.00 eV for Ge, in equilibrium with elemental Ge and solid GeB₃ (structure by analogy). That heat depends on how stable solid GeB₃ really is, for which only a predicted structure was used. The higher the heat at saturation, the less dissolves there. The other elements' sites weren't calculated, and may be cheaper.", "Relaxing moves the nearest atoms: 3 Ge by 0.06 to 0.20 Å inwards; 3 Pt by between 0.14 Å inwards and 0.14 Å outwards. The B ends 0.78 Å off the site, and as nearest neighbours has 2 Pt at 2.10 Å and 1 Ge at 2.12 Å. By the cell's stress and the host's bulk modulus, each atom of B would shrink the crystal by 3.9 Å³, or 22% of a mean atom's volume. This state has no moments, and no run started with one on the solute.", "No site between the atoms was calculated, and B usually prefers one in a metal. The cell was relaxed again after the B had been pushed 0.3 Å off its place, so that no symmetry could hold it. That lowered the cell's energy by 0.16 eV for the lone B on Ge, and the results above are for that form. A lower form may still have been missed. Zero-point motion and the entropy of vibrations are left out.", "The remaining notes are on the crystal's structure and ground state.", "Learned potentials relaxed some other structures of this formula and put them higher, and DFT didn't calculate them, so one may still be lower."]}, "run_times": {"this_property": ["Choice of a supercell: 3 s on 16 vCPUs (AMD EPYC).", "r²SCAN single point (6 atoms, 1,536 k-points): 19 s on 4 vCPUs (AMD EPYC).", "r²SCAN single point, 2 runs (6 atoms, 1,536 k-points): 28 s each on 4 vCPUs (AMD EPYC).", "r²SCAN single point, 4 runs (48 atoms): from 67 s (3×3×3 k-mesh, spin-polarised) to 2.6 min (192 k-points) on 16 vCPUs (AMD EPYC), summing to 7.0 min.", "r²SCAN relaxation in a fixed cell, 4 runs (48 atoms, 3×3×3 k-mesh): from 30 s (5 steps) to 89 s (8 steps) on 16 vCPUs (AMD EPYC), summing to 4.2 min.", "Together these used 3.1 vCPU-hours.", "Its runs, timed or not, include those on the perfect crystal, but not any shared ones behind its elements' energies and its competing phases."]}}